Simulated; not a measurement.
{"formula": "Rb2AsCl5", "space_group": "I4mm", "property": "effective masses", "method": {"name": "r²SCAN+rVV10 without spin–orbit coupling or phonons, as the bare bands' conductivity masses, averaged over each edge's carriers at 300 K", "program": "The DFT code and BoltzTraP2 26.3.1", "known_error": "In our tests against HSE06 with spin–orbit coupling, r²SCAN's mean masses were 8% off for the electrons of 12 semiconductors and 13% off for the holes of nine, which were mostly too light."}, "notes": ["A carrier's mass is the harmonic mean over directions.", "The distance to the next band is the least at one k-point, among the states within 0.1 eV of the edge.", "Values are capped at 50 mₑ. A heavier mass is only rough, and the interpolation's noise can make it far too light.", "Coordinates of k are in the reciprocal axes of the conventional cell.", "The remaining notes are on the crystal's structure and ground state.", "The gap of a halide in r²SCAN+rVV10 is typically 25 to 35% too narrow, by our tests."], "caution": "Some of these results are doubtful; see the notes after them.", "structure": {"cell": {"a": 7.386, "c": 8.772}, "sites": [["Rb", "4b", 0, 0.5, 0], ["As", "2a", 0, 0, 0.248], ["Cl", "2a", 0, 0, 0.9983], ["Cl", "8c", 0.2388, 0.2388, 0.2498]], "relaxed_in": "r²SCAN+rVV10", "starting_structure": "a calculated one from the Open Quantum Materials Database"}, "values": {"electron_mass_mₑ": 1.1, "electron_masses_by_direction_mₑ": {"in the ab plane": 1.1, "along c": 1.1}, "electron_density_of_states_mass_mₑ": 2.8, "effective_density_of_conduction_states_at_300_K_per_cm3": 1.2e+20, "conduction_bottom_at": "Γ", "distance_to_the_next_conduction_band_eV": 0.58, "hole_mass_mₑ": 2.3, "hole_masses_by_direction_mₑ": {"in the ab plane": 1.6, "along c": "over 50"}, "hole_density_of_states_mass_mₑ": 5.9, "effective_density_of_valence_states_at_300_K_per_cm3": 3.6e+20, "valence_top_at": "zone-boundary point k = (0.5, 0.5, 0.5)", "distance_to_the_next_valence_band_eV": 0.82}, "ground_state": {"method": "r²SCAN+rVV10", "program": "dft", "energy_above_hull_meV_per_atom": 23, "magnetic_order": "none"}, "notes_on_the_results": {"notes": ["Holes, whose edge lies at the zone-boundary point k = (0.5, 0.5, 0.5): 1.56 mₑ in the ab plane and 240 along c, with a harmonic mean of 2.34. Their density-of-states mass, with all bands and valleys, is 5.86 mₑ. At the edge's own wavevector, the next band lies 1.18 eV lower. Among the states within 0.1 eV of the edge, that vertical distance falls to about 0.82 eV.", "HSE06 puts the conduction bottom at zone-boundary point k = (0.5, 0, 0.5), so the electrons' masses may differ from these."]}, "run_times": {"this_property": ["r²SCAN+rVV10 single point with band energies (8 atoms, 45 k-points, bands at 30 k-points): 13 s on 4 vCPUs (Intel Xeon).", "r²SCAN+rVV10 single point with band energies, 4 runs (8 atoms, 45 k-points): from 10 s to 27 s (both of those: bands at 320 k-points) on 16 vCPUs, summing to 75 s.", "BoltzTraP2, band interpolation and Boltzmann transport (8 atoms, 2 bands, 410 irreducible k-points): 4 s on 4 vCPUs (AMD EPYC).", "Together these used 21 vCPU-minutes."]}}